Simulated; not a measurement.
{"formula": "C16H8Br2N2", "space_group": "Cc", "property": "electric field gradients and quadrupole couplings", "method": {"name": "r²SCAN+rVV10", "program": "dft", "known_error": "In our tests on 74 crystals, 83 quadrupole couplings of various elements lay typically 10% from the measured ones, and within 25% four times in five, though small ones can be far off."}, "notes": ["The gradients are for atoms at rest. Vzz is the tensor's principal value of largest size. A coupling is the size of eQVzz/h, for the isotope's tabulated quadrupole moment Q (Stone, IAEA, INDC(NDS)-0833, 2021). A site's number counts its element's sites in the structure's order.", "Our tests had no ²H, and no ¹⁴N in a molecule. Where water or a CH₃, NH₃ or NH₄ group turns, a measured coupling is an average, and can be far smaller.", "The remaining notes are on the crystal's structure and ground state.", "In a crystal of molecules, the gap in r²SCAN+rVV10 was typically 35 to 45% narrower than by G₀W₀ in our tests."], "structure": {"cell": {"a": 13.665, "b": 11.855, "c": 8.393, "beta": 102.24}, "sites": [["C", "4a", 0, -0.0005, 0], ["C", "4a", 0.013, 0.3184, 0.9817], ["C", "4a", 0.0348, 0.1059, 0.974], ["C", "4a", 0.0747, 0.3603, 0.8917], ["C", "4a", 0.199, 0.2272, 0.2971], ["C", "4a", 0.2713, 0.2425, 0.1999], ["C", "4a", 0.285, 0.0366, 0.1627], ["C", "4a", 0.3032, 0.3512, 0.1741], ["C", "4a", 0.3117, 0.1489, 0.1325], ["C", "4a", 0.3644, 0.4186, 0.6008], ["C", "4a", 0.3754, 0.3703, 0.0815], ["C", "4a", 0.3819, 0.168, 0.0366], ["C", "4a", 0.4002, 0.3121, 0.5777], ["C", "4a", 0.4127, 0.2762, 0.0115], ["C", "4a", 0.4126, 0.4844, 0.06], ["C", "4a", 0.4847, 0.297, 0.5091], ["H", "4a", 0.043, 0.0723, 0.4741], ["H", "4a", 0.1021, 0.1123, 0.9265], ["H", "4a", 0.2723, 0.4203, 0.232], ["H", "4a", 0.2971, 0.4252, 0.649], ["H", "4a", 0.3609, 0.2387, 0.6098], ["H", "4a", 0.4125, 0.0971, 0.9822], ["H", "4a", 0.4675, 0.287, 0.9367], ["H", "4a", 0.476, 0.1183, 0.542], ["N", "4a", 0.1392, 0.2165, 0.375], ["N", "4a", 0.267, 0.0567, 0.6862], ["Br", "4a", 0.0927, 0.4813, 0.382], ["Br", "4a", 0.1468, 0.2787, 0.764]], "relaxed_in": "r²SCAN+rVV10", "starting_structure": "a measured one from the Crystallography Open Database"}, "values": {"sites": {"C1": {"Vzz_1e21_V_per_m2": 3.3, "asymmetry": 0.14}, "C2": {"Vzz_1e21_V_per_m2": 1.92, "asymmetry": 0.06}, "C3": {"Vzz_1e21_V_per_m2": 2.97, "asymmetry": 0.18}, "C4": {"Vzz_1e21_V_per_m2": 3.42, "asymmetry": 0.1}, "C5": {"Vzz_1e21_V_per_m2": -3.52, "asymmetry": 0.08}, "C6": {"Vzz_1e21_V_per_m2": -1.85, "asymmetry": 0.21}, "C7": {"Vzz_1e21_V_per_m2": -3.48, "asymmetry": 0.07}, "C8": {"Vzz_1e21_V_per_m2": 2.88, "asymmetry": 0.26}, "C9": {"Vzz_1e21_V_per_m2": -1.81, "asymmetry": 0.12}, "C10": {"Vzz_1e21_V_per_m2": 2.95, "asymmetry": 0.13}, "C11": {"Vzz_1e21_V_per_m2": 3.17, "asymmetry": 0.17}, "C12": {"Vzz_1e21_V_per_m2": 3.18, "asymmetry": 0.3}, "C13": {"Vzz_1e21_V_per_m2": 2.86, "asymmetry": 0.19}, "C14": {"Vzz_1e21_V_per_m2": 3.42, "asymmetry": 0.16}, "C15": {"Vzz_1e21_V_per_m2": 2.49, "asymmetry": 0.53}, "C16": {"Vzz_1e21_V_per_m2": 2.58, "asymmetry": 0.55}, "H1": {"Vzz_1e21_V_per_m2": 2.79, "asymmetry": 0.08, "isotope": "2H", "quadrupole_coupling_size_MHz": 0.193, "highest_NQR_line_MHz": 0.148}, "H2": {"Vzz_1e21_V_per_m2": 2.88, "asymmetry": 0.07, "isotope": "2H", "quadrupole_coupling_size_MHz": 0.199, "highest_NQR_line_MHz": 0.153}, "H3": {"Vzz_1e21_V_per_m2": 2.85, "asymmetry": 0.08, "isotope": "2H", "quadrupole_coupling_size_MHz": 0.197, "highest_NQR_line_MHz": 0.152}, "H4": {"Vzz_1e21_V_per_m2": 2.87, "asymmetry": 0.08, "isotope": "2H", "quadrupole_coupling_size_MHz": 0.198, "highest_NQR_line_MHz": 0.153}, "H5": {"Vzz_1e21_V_per_m2": 2.77, "asymmetry": 0.08, "isotope": "2H", "quadrupole_coupling_size_MHz": 0.191, "highest_NQR_line_MHz": 0.147}, "H6": {"Vzz_1e21_V_per_m2": 2.86, "asymmetry": 0.07, "isotope": "2H", "quadrupole_coupling_size_MHz": 0.198, "highest_NQR_line_MHz": 0.152}, "H7": {"Vzz_1e21_V_per_m2": 2.78, "asymmetry": 0.08, "isotope": "2H", "quadrupole_coupling_size_MHz": 0.192, "highest_NQR_line_MHz": 0.148}, "H8": {"Vzz_1e21_V_per_m2": 2.8, "asymmetry": 0.1, "isotope": "2H", "quadrupole_coupling_size_MHz": 0.194, "highest_NQR_line_MHz": 0.15}, "N1": {"Vzz_1e21_V_per_m2": -8.14, "asymmetry": 0.14, "isotope": "14N", "quadrupole_coupling_size_MHz": 4.02, "highest_NQR_line_MHz": 3.16}, "N2": {"Vzz_1e21_V_per_m2": -8.24, "asymmetry": 0.14, "isotope": "14N", "quadrupole_coupling_size_MHz": 4.07, "highest_NQR_line_MHz": 3.2}, "Br1": {"Vzz_1e21_V_per_m2": 76.9, "asymmetry": 0.11, "Vzz_axis": "towards a neighbouring C", "isotope": "79Br", "quadrupole_coupling_size_MHz": 574, "highest_NQR_line_MHz": 287}, "Br2": {"Vzz_1e21_V_per_m2": 79.8, "asymmetry": 0.13, "Vzz_axis": "towards a neighbouring C", "isotope": "79Br", "quadrupole_coupling_size_MHz": 596, "highest_NQR_line_MHz": 299}}}, "ground_state": {"method": "r²SCAN+rVV10", "program": "dft", "energy_above_hull_meV_per_atom": 397, "magnetic_order": "none"}, "notes_on_the_results": {"notes": ["By Löwdin's projections, Br1's p orbital along the axis of Vzz holds 1.17 electrons, and the two across it 1.93 each on average; Br2's p orbital along the axis of Vzz holds 1.15 electrons, and the two across it 1.91 each on average. These counts move charge from anions to cations, so they compare only between sites with like neighbours, and to about 0.03 electron. In our tests such counts followed large changes of a gradient, but not always those of about 10%."]}, "run_times": {"this_property": ["r²SCAN+rVV10 single point with electric field gradients (56 atoms, 60 k-points): 40 s on 16 vCPUs (AMD EPYC).", "r²SCAN+rVV10 single point (56 atoms, 60 k-points): 42 s on 16 vCPUs (AMD EPYC).", "Together these used 22 vCPU-minutes."]}}